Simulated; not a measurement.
{"formula": "RuO(SO4)", "space_group": "C2/c", "property": "relaxed structure and formation energy", "method": {"name": "r²SCAN", "program": "dft", "known_error": "On oxides and halides in our tests, it missed measured formation enthalpies by 0.07 eV per atom and volumes by 1% on average. Its competing phases and elements may have used any of our builds. Put on one zero, their energies agreed within 0.13 meV per atom in nine of ten, but about one magnetic run in fifty ended in another state."}, "notes": ["A learned potential took the relaxation's first steps, and DFT finished it. No distortion of lower symmetry was looked for, except any that an order of spins or orbitals brings, so the crystal may be unstable against one.", "The hull is built from a list of measured and predicted phases of these elements, in the same method. Most of those were relaxed by a learned potential and then loosely by DFT, which in a few left the potential's cell as it was.", "In our tests the cohesive energies of 22 transition metals missed by 0.4 eV per atom on average, and a compound carries its elements' errors in proportion.", "A label such as O1 counts that element's sites, in the structure's order.", "The formation energy is relative to hcp Ru, orthorhombic S₈ and O₂ molecules.", "Its gap is called direct or indirect in the zone of the magnetic cell, which is twice as large as the crystal's primitive cell and folds its bands.", "The calculation leaves out spin–orbit coupling, which is strong on Ru, and can change or remove the moments, and with them the order and any gap.", "r²SCAN can choose the wrong magnetic order, or give one to a crystal that really has none."], "caution": "Some of these results are doubtful; see the notes after them.", "values": {"formation_energy_eV_per_atom": -1.208, "energy_above_hull_meV_per_atom": 9, "cohesive_energy_eV_per_atom": 4.56, "band_gap_eV": 0.85, "gap_is_direct": false, "least_direct_gap_eV": 0.88, "density_g_per_cm3": 4.4, "volume_Å3_per_atom": 11.5, "magnetic_order": "antiferromagnetic", "kind_of_order_is_decided_in_this_method": true, "net_moment_μB_per_formula_unit": 0.0, "dimensions_of_bonding": 3, "is_polar": false, "nearest_neighbours_Å": {"S–O": 1.48, "Ru–O": 1.83}, "neighbours": {"Ru": "6 O (2 at 1.83, 2 at 2.04 and 2 at 2.06 Å) [RuO₆ octahedron, uneven bonds, angles 87 to 93°]", "S": "4 O at 1.48 Å", "O1": "2 Ru at 1.83 Å (155° apart)", "O2": "1 S at 1.48 Å and 1 Ru at 2.06 Å (S–O–Ru 139°)", "O3": "1 S at 1.48 Å and 1 Ru at 2.04 Å (S–O–Ru 135°)"}, "shortest_distances_of_other_pairs_Å": {"Ru–Ru": 3.58}, "lowest_mixture_of_other_formulas": [{"formula": "Ru(SO4)2", "space_group": "C2/m", "share_of_atoms": 0.786, "formation_energy_eV_per_atom": -1.171, "structure_is_from": "Alexandria"}, {"formula": "RuO2", "space_group": "P4_2/mnm", "share_of_atoms": 0.214, "formation_energy_eV_per_atom": -1.193, "structure_is_from": "the Materials Project"}], "energy_above_that_mixture_meV_per_atom": -32}, "structure": {"cell": {"a": 7.299, "b": 7.083, "c": 7.156, "beta": 119.5}, "sites": [["Ru", "4a", 0, 0, 0], ["S", "4e", 0, 0.3949, 0.25], ["O", "4e", 0, 0.9433, 0.25], ["O", "8f", 0.0139, 0.2803, 0.4292], ["O", "8f", 0.1807, 0.4734, 0.8326]], "relaxed_in": "r²SCAN", "before_relaxation": {"source": "a calculated one from the Alexandria database", "space_group": "C2/c", "cell": {"a": 7.364, "b": 7.309, "c": 7.211, "beta": 119.4}, "sites": [["Ru", "4a", 0, 0, 0], ["S", "4e", 0, 0.3876, 0.25], ["O", "4e", 0, 0.9488, 0.25], ["O", "8f", 0.0097, 0.2766, 0.428], ["O", "8f", 0.1791, 0.482, 0.8341]]}}, "notes_on_the_results": {"notes": ["Through its 6 O, Ru shares corners with 2 Ru (Ru–O–Ru 155°) and 4 S. Through its 4 O, S shares corners with 4 Ru.", "The crystal lies 9 meV per atom above another structure of this formula, one from our own calculations in space group C2/c too but with its atoms arranged differently. That structure has a formation energy of −1.216 eV per atom and 12.0 Å³ per atom, and is listed with 14 atoms in its primitive cell. On its own mesh of k-points, that structure's gap is 0.8 eV in r²SCAN (a full calculation may find another magnetic order, and a gap that differs by about 1 eV).", "The relaxed crystal is itself among the listed phases, one from Alexandria.", "Without a U, the gap in r²SCAN of a compound with moments on an open d shell can be several times too narrow."]}, "run_times": {"relaxation_and_ground_state": ["The learned potential PET-MAD, first guess at the structure, which DFT may not use (14 atoms): 13 s on 4 vCPUs (AMD EPYC).", "r²SCAN single point, 9 runs (14 atoms): from 10 s (192 k-points, light settings) to 19 s (256 k-points) on 4 vCPUs, summing to 2.0 min.", "r²SCAN single point, 9 runs: from 10 s (14 atoms, 180 k-points, spin-polarised, light settings) to 38 s (28 atoms, 96 k-points, spin-polarised, light settings) on 16 vCPUs, summing to 2.5 min.", "r²SCAN relaxation, 7 runs: from 16 s (14 atoms, 576 k-points, 5 steps) to 52 s (14 atoms, 243 k-points, spin-polarised, 7 steps) on 16 vCPUs, summing to 3.5 min.", "r²SCAN single point with band energies, 3 runs (28 atoms, 120 k-points, spin-polarised): from 16 s (bands at 15 k-points) to 36 s (bands at 127 k-points) on 16 vCPUs (AMD EPYC), summing to 73 s.", "Together these used 2.1 vCPU-hours."]}}